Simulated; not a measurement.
{"material": "amorphous Si₅₃Al₂₄B₁₈Zr₅ oxynitride with 22% N", "nominal_atomic_percent": {"Al": 9.19, "B": 6.89, "N": 13.58, "O": 48.14, "Si": 20.29, "Zr": 1.91}, "how_its_cells_were_made": "The learned potential PET-MAD-S 1.6 cooled 6 melts of about 101 atoms (starting temperature 4000 to 4300 K) at 110 to 120 K/ps, with its pressure corrected to DFT's, to 45% of their starting temperature, and then to 300 K in a few ps. VASP, in r²SCAN+rVV10 without spin, then relaxed each glass's atoms and volume at 0 K. Springs kept the hot anions from pairing. So fast a quench leaves more disorder than a real glass has, and the composition may really crystallise or unmix.", "caution": "Some of these results are doubtful; see the notes after them.", "cell": "Number 2 of 6. One cell's values scatter about the glass's.", "atoms_in_the_cell": {"Al": 9, "B": 7, "N": 14, "O": 49, "Si": 21, "Zr": 2}, "structure": {"method": "A learned potential's quench, last relaxed in r²SCAN+rVV10 by our DFT code.", "cubic_cell_side_angstrom": 11.281, "positions_angstrom": {"Al": [[10.15, 0.66, 4.71], [8.0, 4.65, 1.27], [10.09, 11.22, 9.38], [8.15, 1.63, 8.78], [3.83, 11.17, 5.21], [6.15, 9.67, 3.46], [3.6, 2.06, 0.97], [3.55, 3.78, 7.79], [1.5, 5.89, 8.98]], "B": [[8.04, 6.6, 6.9], [8.28, 3.82, 10.39], [9.45, 10.86, 7.21], [2.68, 8.48, 9.04], [2.37, 3.79, 10.47], [3.66, 0.36, 10.12], [0.01, 9.65, 0.02]], "N": [[2.64, 4.43, 9.36], [1.45, 8.93, 3.65], [10.27, 8.82, 3.12], [2.46, 0.87, 1.88], [2.12, 3.09, 0.32], [9.33, 9.97, 8.37], [2.46, 1.09, 4.78], [8.58, 3.2, 0.35], [8.0, 5.28, 10.68], [2.13, 3.29, 6.67], [11.21, 2.04, 5.38], [9.6, 10.58, 5.85], [0.12, 0.21, 3.36], [5.15, 6.51, 4.56]], "O": [[8.48, 7.58, 9.67], [4.51, 4.85, 6.75], [11.26, 10.65, 10.43], [4.79, 2.98, 1.73], [6.7, 9.11, 8.65], [3.41, 7.4, 2.89], [10.85, 1.91, 0.82], [6.2, 0.16, 3.03], [6.67, 0.87, 8.37], [10.03, 4.02, 3.39], [1.9, 9.54, 8.6], [0.97, 2.76, 2.97], [9.58, 0.91, 7.84], [8.18, 3.3, 9.15], [11.19, 5.81, 9.84], [1.56, 0.69, 7.37], [7.56, 6.4, 5.65], [9.04, 0.99, 10.3], [5.0, 0.67, 6.28], [3.17, 10.08, 6.41], [1.39, 5.85, 7.26], [8.48, 0.65, 1.51], [5.0, 5.6, 2.01], [0.33, 4.67, 5.14], [8.52, 7.89, 7.09], [0.11, 4.53, 1.24], [2.71, 10.83, 10.71], [3.87, 0.15, 8.7], [4.07, 8.66, 8.96], [5.9, 8.18, 2.51], [0.27, 6.38, 3.04], [6.73, 8.78, 5.01], [4.83, 3.95, 4.16], [4.22, 9.84, 4.0], [7.02, 4.21, 2.57], [8.04, 10.0, 3.35], [8.66, 1.24, 4.0], [5.5, 7.53, 7.0], [2.15, 7.39, 9.54], [0.81, 9.99, 1.19], [7.85, 5.75, 7.94], [4.65, 2.55, 8.22], [10.59, 7.57, 5.27], [10.71, 8.44, 0.0], [4.28, 1.3, 10.8], [5.91, 6.78, 9.47], [9.3, 5.88, 1.65], [2.72, 5.39, 4.97], [3.26, 9.57, 1.64]], "Si": [[9.23, 1.68, 0.54], [5.41, 4.12, 2.64], [7.42, 6.22, 9.44], [11.17, 3.36, 4.37], [8.27, 8.75, 8.48], [6.17, 7.35, 5.54], [3.08, 8.93, 3.15], [1.65, 4.83, 6.07], [4.31, 5.13, 5.18], [10.58, 5.25, 2.46], [0.23, 9.91, 2.88], [4.96, 6.94, 2.9], [0.69, 3.0, 1.25], [0.13, 7.77, 3.9], [5.46, 8.04, 8.52], [5.19, 1.14, 7.79], [7.82, 0.32, 2.99], [2.55, 10.71, 7.71], [1.54, 1.81, 6.1], [1.58, 1.11, 3.34], [2.38, 10.72, 1.01]], "Zr": [[9.0, 8.87, 4.86], [9.96, 6.64, 10.95]]}}, "density": {"method": "The volume that VASP's r²SCAN+rVV10 gave after the learned potential's quench.", "known_error": "It was 4% from the measured density (root mean square) in 45 oxide glasses and dense films.", "g_per_cm3": 2.39}, "thermal_conductivity": {"method": "Calculated by the harmonic theory of Allen and Feldman, in r²SCAN+rVV10 without spin, by our plane-wave PAW DFT code. That relaxed the cell's atoms again at its volume, to 0.003 eV/Å, and found its force constants by perturbation theory, at 500 eV and Γ. They were interpolated to 4×4×4 wavevectors, with the long-ranged forces of the Born charges. A mode's diffusivity sums its couplings to the others by the heat flux, and we gave that sum's delta function a Gaussian's standard deviation of 1.6 meV, which is four spacings of the lower half of the modes. The modes have Bose–Einstein statistics, and the structure is frozen at every temperature. Anharmonicity, the long free paths of sound waves, any electrons' heat and a film's interfaces are left out.", "known_error": "It usually reads low, and it failed its check on films. For about 55 bulk oxide glasses at room temperature, it gave a median 0.8 of the measured value, and 0.65 to 1.1 for eight in ten. About a quarter of those were measured as diffusivities, which we multiplied by our own heat capacities. For 19 oxide and nitride films the median was 0.8 too, but that range was 0.5 to 1.6, and it predicted the changes between one laboratory's films no better than assuming none. In–Zn and In–Ga–Zn oxides read 0.45 to 0.75, and no oxide of Hf or Zr could be checked. Other temperatures are nearly unchecked, and the cold values can be much lower still, as Si₃N₄'s was at 100 K.", "at_300_k_w_per_m_k": 0.728, "along_x_y_and_z_at_300_k_w_per_m_k": [0.628, 0.749, 0.807], "by_temperature_w_per_m_k": {"100 K": 0.342, "150 K": 0.485, "200 K": 0.59, "250 K": 0.668, "300 K": 0.728, "400 K": 0.81, "500 K": 0.862, "600 K": 0.895}}, "dielectric_response": {"method": "Perturbation theory in r²SCAN+rVV10 by our DFT code, on a shifted 2×2×2 mesh, with the ions' part from the harmonic modes at Γ. One soft mode can dominate that part in a cell.", "known_error": "These weren't themselves checked against measurements. In 356 oxide cells both constants were a median 2% above those of a method in VASP, whose static constant erred by about 25% against measured oxides. That one was 1.6 to 1.8 times too high for five of nine films with much La or Zr, and only 0.4 to 0.6 of the four highest measured constants, those of Nb₂O₅, SrTa₂O₆, LaLuO₃ and a bismuth borate.", "electronic_dielectric_constant": 2.53, "static_dielectric_constant": 4.76, "mean_born_charges_e": {"Al": 2.68, "B": 2.07, "N": -2.01, "O": -1.68, "Si": 3.06, "Zr": 3.91}}, "notes_on_the_results": {"caution": ["In this cell, as last relaxed in r²SCAN+rVV10 by our DFT code, boron has only two neighbours within 2 Å at 1 of 7 sites. The learned potential's fast quench often leaves such atoms, which a real glass needn't have. In r²SCAN+rVV10, cells with them typically have a harmonic mode at 1,800 to 2,100 cm⁻¹, which cells without them lack."]}, "run_times": ["r²SCAN+rVV10 relaxation, perturbation theory with a field and Allen–Feldman sums in our DFT code (102 atoms): 456 s on 16 vCPUs (AMD EPYC)."]}